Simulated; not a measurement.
{"formula": "SrYAu2Ge2", "space_group": "P-3m1", "property": "electric field gradients and quadrupole couplings", "method": {"name": "r²SCAN", "program": "dft", "known_error": "These runs use's own PAW data, which differ from the ground state's."}, "notes": ["The gradients are for atoms at rest. Vzz is the tensor's principal value of largest size. A coupling is the size of eQVzz/h, for the isotope's tabulated quadrupole moment Q (Stone, IAEA, INDC(NDS)-0833, 2021).", "Spin–orbit coupling is left out, which can move the gradients at and beside Au. In our tests it moved some heavy elements' by next to nothing, and Bi's in Bi₂Se₃ by over half."], "caution": "Some of these results are doubtful; see the notes after them.", "structure": {"cell": {"a": 4.386, "c": 8.405}, "sites": [["Sr", "1a", 0, 0, 0], ["Y", "1b", 0, 0, 0.5], ["Au", "2d", "1/3", "2/3", 0.2745], ["Ge", "2d", "1/3", "2/3", 0.7298]], "relaxed_in": "r²SCAN", "starting_structure": "a calculated one from the Alexandria database"}, "values": {"sites": {"Sr": {"Vzz_1e21_V_per_m2": -1.67, "asymmetry": 0.0, "isotope": "87Sr", "quadrupole_coupling_size_MHz": 12.3, "highest_NQR_line_MHz": 2.06}, "Y": {"Vzz_1e21_V_per_m2": 0.61, "asymmetry": 0.0}, "Au": {"Vzz_1e21_V_per_m2": 31.5, "asymmetry": 0.0, "Vzz_axis": "along c", "isotope": "197Au", "quadrupole_coupling_size_MHz": 416, "highest_NQR_line_MHz": 208}, "Ge": {"Vzz_1e21_V_per_m2": -4.98, "asymmetry": 0.0, "isotope": "73Ge", "quadrupole_coupling_size_MHz": 23.6, "highest_NQR_line_MHz": 3.93}}}, "ground_state": {"method": "r²SCAN", "program": "dft", "energy_above_hull_meV_per_atom": 8, "magnetic_order": "none"}, "notes_on_the_results": {"notes": ["By Löwdin's projections in the DFT code, Au's d orbitals hold 9.58 electrons, and dxy + dx²−y² − (dxz + dyz)/2 − dz² is −0.09, with z along the axis of Vzz. These counts move charge from anions to cations, so they compare only between sites with like neighbours, and to about 0.03 electron. A positive imbalance makes Vzz more positive, but uneven p orbitals, which aren't counted, often outweigh it.", "The gradient at Au is less sure than the known error says. Those of linear gold(I) were 11 to 38% too small, and those of square-planar gold(III) up to 1.9 mm/s off, most of all where the measured one is near zero.", "At Sr, Y and Ge, a coarser mesh of k-points may change the gradient by up to a quarter, or by 0.04 × 10²¹ V/m² where it is small."]}, "run_times": {"this_property": ["r²SCAN single point with electric field gradients (6 atoms, 3,630 k-points): 47 s on 4 vCPUs (Intel Xeon).", "r²SCAN single point with electric field gradients on a coarser k-mesh as a check (6 atoms, 1,800 k-points): 34 s on 4 vCPUs (Intel Xeon).", "r²SCAN single point (6 atoms, 726 k-points): 15 s on 4 vCPUs (AMD EPYC).", "Together these used 6.4 vCPU-minutes."]}}